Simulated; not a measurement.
{"material": "amorphous As₁₅Se₈₅", "nominal_atomic_percent": {"As": 15.0, "Se": 85.0}, "how_its_cells_were_made": "A learned potential (a NEP) cooled 6 melts of about 100 atoms (starting temperature 1200 K) at 0.7 K/ps, under 0.3 GPa, and another, PET-MAD, annealed them. VASP, in r²SCAN+rVV10 without spin, then relaxed each glass's atoms and volume at 0 K. The melts were cooled under a load, which was chosen to bring six trial glasses near their measured densities. So fast a quench leaves more disorder than a real glass has, and the composition may really crystallise or unmix.", "cell": "Number 5 of 6. One cell's values scatter about the glass's.", "atoms_in_the_cell": {"As": 16, "Se": 87}, "structure": {"method": "A learned potential's quench, last relaxed in r²SCAN+rVV10 by our DFT code.", "cubic_cell_side_angstrom": 14.616, "positions_angstrom": {"As": [[0.37, 13.8, 6.87], [1.8, 9.03, 2.45], [1.48, 9.96, 8.68], [4.52, 8.47, 8.57], [8.08, 6.4, 0.7], [7.03, 10.62, 6.56], [2.52, 5.55, 8.45], [9.77, 14.03, 3.37], [2.23, 12.85, 10.92], [11.22, 0.05, 14.01], [12.25, 11.7, 2.61], [6.19, 3.51, 2.03], [13.06, 4.3, 0.91], [11.9, 12.45, 11.4], [14.55, 3.32, 8.99], [9.78, 3.34, 14.5]], "Se": [[5.29, 13.81, 14.41], [13.46, 7.95, 9.72], [8.01, 4.99, 2.65], [10.23, 8.28, 2.84], [4.01, 11.91, 2.94], [7.18, 10.63, 13.91], [5.41, 3.84, 4.26], [3.35, 9.78, 4.1], [8.99, 13.59, 1.19], [11.73, 9.45, 8.95], [4.69, 5.08, 0.96], [0.26, 9.32, 13.16], [0.36, 11.68, 9.95], [5.12, 14.41, 9.51], [11.78, 6.05, 6.19], [10.2, 12.86, 9.48], [14.04, 10.84, 4.05], [10.22, 1.51, 9.22], [1.34, 13.22, 13.13], [3.21, 11.4, 7.76], [2.92, 8.93, 10.35], [8.98, 3.72, 6.26], [13.57, 7.19, 3.1], [5.52, 14.35, 2.03], [9.17, 11.56, 6.02], [12.77, 9.55, 5.51], [7.31, 0.39, 13.68], [10.47, 6.92, 0.94], [2.49, 2.93, 13.51], [12.72, 10.96, 7.51], [2.36, 11.37, 14.24], [1.12, 0.03, 4.73], [12.24, 13.97, 3.3], [12.22, 0.46, 8.28], [12.79, 14.54, 12.03], [10.26, 12.61, 13.23], [9.76, 1.62, 12.79], [5.21, 7.72, 12.78], [8.72, 13.73, 6.77], [13.49, 12.35, 0.64], [3.06, 7.39, 6.98], [6.93, 6.35, 7.56], [9.24, 10.34, 2.24], [4.57, 4.02, 13.48], [13.99, 2.1, 0.66], [5.58, 12.43, 5.83], [0.26, 5.65, 0.02], [3.88, 1.95, 4.37], [3.08, 7.66, 13.74], [5.68, 6.52, 9.5], [7.99, 9.22, 9.65], [3.65, 1.27, 2.19], [8.86, 7.83, 8.05], [1.51, 0.45, 10.25], [10.84, 3.77, 9.09], [8.45, 7.94, 11.67], [0.96, 4.53, 12.71], [9.54, 5.93, 5.54], [7.08, 14.11, 5.09], [11.67, 4.53, 13.59], [1.68, 11.86, 6.04], [9.61, 1.8, 3.08], [13.27, 2.26, 7.23], [10.59, 2.5, 5.12], [5.29, 3.29, 8.82], [12.68, 5.29, 4.12], [2.12, 0.37, 7.99], [5.65, 10.02, 12.3], [9.23, 9.52, 13.1], [0.85, 2.79, 2.38], [1.28, 7.0, 3.66], [3.8, 8.45, 1.26], [12.93, 10.67, 13.73], [2.08, 12.38, 1.8], [6.95, 9.88, 2.73], [6.07, 1.29, 7.93], [6.46, 12.48, 9.63], [12.73, 3.85, 10.5], [7.05, 8.9, 4.83], [8.34, 13.01, 10.95], [6.02, 1.52, 11.94], [13.36, 7.82, 12.05], [0.27, 5.27, 7.59], [14.58, 2.14, 4.43], [8.15, 4.79, 13.49], [3.41, 3.66, 7.27], [7.46, 2.78, 10.76]]}}, "density": {"method": "The volume that VASP's r²SCAN+rVV10 gave after the learned potential's quench.", "known_error": "It was about 4% under the measured density in 32 chalcogenide glasses and films.", "g_per_cm3": 4.29}, "thermal_conductivity": {"method": "Calculated by the harmonic theory of Allen and Feldman, in r²SCAN+rVV10 without spin, by our plane-wave PAW DFT code. That relaxed the cell's atoms again at its volume, to 0.003 eV/Å, and found its force constants by perturbation theory, at 300 eV and Γ. They were interpolated to 4×4×4 wavevectors. The long-ranged forces of the Born charges are left out in this cell, where the filled and empty levels at that k-point, which may be a defect's, lie within 0.5 eV, and the levels there are smeared by 0.05 eV. A mode's diffusivity sums its couplings to the others by the heat flux, and we gave that sum's delta function a Gaussian's standard deviation of 0.34 meV, which is four spacings of the lower half of the modes. The modes have Bose–Einstein statistics, and the structure is frozen at every temperature. Anharmonicity, the long free paths of sound waves, any electrons' heat and a film's interfaces are left out.", "known_error": "It usually reads low, and it failed its check on changes. For about 35 chalcogenide glasses and films at room temperature, it gave a median of about 0.75 of the measured value, and 0.6 to 1.15 for eight in ten. Most bulk selenides read about 0.7, as did Ge₂Sb₂Te₅, the best-measured film, while one laboratory's films and two Te-rich glasses mostly read high. It followed the changes among bulk Ge–Ga–Se glasses, but among like tellurides it did worse than assuming none. Other temperatures are unchecked, and many such glasses soften or crystallise below 600 K.", "at_300_k_w_per_m_k": 0.142, "along_x_y_and_z_at_300_k_w_per_m_k": [0.14, 0.131, 0.154], "by_temperature_w_per_m_k": {"100 K": 0.131, "150 K": 0.137, "200 K": 0.14, "250 K": 0.141, "300 K": 0.142, "400 K": 0.143, "500 K": 0.143, "600 K": 0.143}}, "run_times": ["r²SCAN+rVV10 relaxation, perturbation theory and Allen–Feldman sums in our DFT code (103 atoms): 1,109 s on 16 vCPUs (AMD EPYC)."]}